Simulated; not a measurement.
{"formula": "Ba6Ag2Zn", "space_group": "Immm", "property": "electric field gradients and quadrupole couplings", "method": {"name": "r²SCAN", "program": "dft", "known_error": "In our tests on 74 crystals, none a known magnet or with a U, 83 quadrupole couplings lay typically 10% from the measured ones, but small ones can be far off, and in four salts with nearly degenerate d orbitals Fe's Mössbauer splittings were mostly 1.6 to 3 times too large."}, "notes": ["The gradients are those of the magnetic state, whose order, uneven filling of the orbitals or slight distortion can give a site a gradient or an asymmetry that the structure's symmetry forbids. An NQR line leaves out the hyperfine field of that order, which would split it.", "The remaining notes are on the crystal's structure and ground state.", "r²SCAN can give a metal moments that are too large, or that the real one lacks, and can choose the wrong order."], "caution": "Some of these results are doubtful; see the notes after them.", "values": {"sites": null}, "structure": {"cell": {"a": 11.085, "b": 11.837, "c": 12.004}, "sites": [["Ba", "8l", 0, 0.3236, 0.2495], ["Ba", "8m", 0.1872, 0, 0.1619], ["Ba", "8n", 0.2702, 0.333, 0], ["Ag", "4g", 0, 0.1747, 0], ["Ag", "4i", 0, 0, 0.3829], ["Zn", "2b", 0, 0.5, 0.5], ["Zn", "2d", 0.5, 0, 0.5]], "relaxed_in": "r²SCAN", "starting_structure": "a guess, made by putting other elements into a known structure and scaling its cell"}, "ground_state": {"method": "r²SCAN", "program": "dft", "energy_above_hull_meV_per_atom": 29, "magnetic_order": "ferromagnetic", "kind_of_order_is_decided_in_this_method": false}, "notes_on_the_results": {"notes": ["The gradients are for atoms at rest. Vzz is the tensor's principal value of largest size, in 10²¹ V/m², and η its asymmetry. C_Q is the size of eQVzz/h, for ⁶⁷Zn, which has spin 5/2 and Q = +122 mb (Stone, IAEA, INDC(NDS)-0833, 2021). A site's number counts its element's sites in the structure's order. None is given as a value, since a gradient at Zn didn't settle.", "The gradient at Zn1 didn't settle, since its Vzz of about −2.09 changes by 0.90 on a coarser mesh of k-points.", "At Zn2, Vzz = +3.45 along b (towards a neighbouring Ag) and η = 0.21, so ⁶⁷Zn has C_Q = 10.2 MHz and its highest NQR line at 3.03 MHz. A coarser mesh of k-points changes it by 17%.", "Vzz at other sites: Ba1 +5.10, Ba2 +2.82, Ba3 −4.84, Ag1 +2.05 (with η = 0.81, so of unsure sign), Ag2 +4.82. Vzz at Ba2, Ba3 and Ag1 is unsure, since it changes much with the k-points.", "At another element's site that isn't called unsure, a coarser mesh of k-points may change the gradient by up to a quarter, or by 0.04 × 10²¹ V/m² where it is small.", "The remaining notes are on the crystal's structure and ground state.", "Another structure of this formula, one from Alexandria in space group Fmmm, lies 24 meV per atom below the crystal."]}, "run_times": {"this_property": ["r²SCAN single point with electric field gradients, 2 runs (18 atoms, spin-polarised): 9.7 min (256 k-points) and 16 min (108 k-points) on 16 vCPUs (Intel Xeon)."]}}